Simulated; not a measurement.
{"formula": "CaFe2Si4O12", "space_group": "C2", "property": "magnetic ground state among collinear orders", "method": {"name": "r²SCAN+U (U = 2.5 eV on Fe)", "program": "dft", "known_error": "On oxides and halides with a U in our tests, it told rightly whether a magnet has a net moment or is an antiferromagnet in 158 of 184, missed measured ordered moments by 0.3 μB on average, and gave an order to 10 of 11 that really have none. Its competing phases and elements may have used any of our builds. Put on one zero, their energies agreed within 0.13 meV per atom in nine of ten, but about one magnetic run in fifty ended in another state."}, "notes": ["The moments are spins alone, and a site's is that within a sphere whose radius is about 0.4 of its atom's shortest bond.", "A label such as Fe1 counts that element's sites, in the structure's order.", "In our tests on oxides, the gap in r²SCAN with a U missed measured ones by 0.5 eV on average, and was about as often too wide as too narrow."], "caution": "Some of these results are doubtful; see the notes after them.", "values": {"magnetic_order": "antiferromagnetic", "kind_of_order_is_decided_in_this_method": true, "net_moment_μB_per_formula_unit": 0.0, "site_moments_μB": {"Fe1": [3.95, -3.95], "Fe2": [4.06, -4.06], "O1": [0.04, -0.04], "O3": [0.08, -0.08], "O5": [0.12, -0.12]}, "list_of_orders": [{"order": "spins opposed in none of the Fe1–Fe2 pairs at 3.19 Å and all at 5.45 Å", "energy_meV_per_magnetic_atom": -7.7}, {"order": "spins opposed in half of the Fe1–Fe2 pairs at 3.19 Å and half at 5.45 Å", "energy_meV_per_magnetic_atom": -7.6}, {"order": "the ground state's order (spins opposed in all of the Fe1–Fe2 pairs at 3.19 Å and none at 5.45 Å)", "energy_meV_per_magnetic_atom": -7.5}, {"order": "spins opposed in all of the Fe1–Fe2 pairs at 3.19 Å and half at 5.45 Å", "energy_meV_per_magnetic_atom": -7.2}, {"order": "parallel spins", "energy_meV_per_magnetic_atom": 0}]}, "structure": {"cell": {"a": 9.658, "b": 8.837, "c": 5.289, "beta": 107.18}, "sites": [["Ca", "2a", 0, -0.001, 0], ["Fe", "2a", 0, 0.5827, 0], ["Fe", "2b", 0, 0.7873, 0.5], ["Si", "4c", 0.2086, 0.2862, 0.0128], ["Si", "4c", 0.2093, 0.1079, 0.5212], ["O", "4c", 0.1142, 0.7794, 0.8913], ["O", "4c", 0.1155, 0.6247, 0.3808], ["O", "4c", 0.1357, 0.9442, 0.4399], ["O", "4c", 0.1453, 0.1783, 0.7508], ["O", "4c", 0.149, 0.4541, 0.9584], ["O", "4c", 0.1499, 0.2014, 0.2384]], "relaxed_in": "r²SCAN+U (U = 2.5 eV on Fe)", "starting_structure": "a calculated one from the Materials Project"}, "ground_state": {"method": "r²SCAN+U", "program": "dft", "energy_above_hull_meV_per_atom": 21}, "notes_on_the_results": {"notes": ["By their coarse meshes of k-points, the list's energies can be several meV off.", "Spins are opposed in all of the Fe1–Fe2 pairs at 3.20 Å. The spins form alternating (1 0 −1) layers, 2.6 Å apart.", "This is the lowest state found from 11 collinear starts. The list's distances and energies, per Fe, are from rougher runs with fewer k-points, on the structure relaxed from parallel spins. With the two compared states relaxed and with the full k-points, this state lies 8.4 meV per Fe below parallel spins. The order that is lowest in the list has no final run to set against this one, so the pattern of the opposed spins is in doubt. The list leaves out further states, from −7.2 up."]}}